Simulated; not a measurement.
{"formula": "Pd8In2Bi", "space_group": "P4/mmm", "property": "electric field gradients and quadrupole couplings", "method": {"name": "r²SCAN", "program": "our DFT code", "known_error": "In our tests on 74 crystals, 83 quadrupole couplings of various elements lay typically 10% from the measured ones, and within 25% four times in five, though small ones can be far off."}, "notes": ["The gradients are for atoms at rest. Vzz is the tensor's principal value of largest size. A coupling is the size of eQVzz/h, for the isotope's tabulated quadrupole moment Q (Stone, IAEA, INDC(NDS)-0833, 2021, and for Bi arXiv:2503.19488). A site's number counts its element's sites in the structure's order. The gradients are calculated with harder PAW data than usual, which can change the gradients at elements other than Bi by about a tenth.", "Spin–orbit coupling is left out, which can move the gradients at and beside In and Bi. In our tests it moved some heavy elements' by next to nothing, and Bi's in Bi₂Se₃ by over half."], "caution": "Some of these results are doubtful; see the notes after them.", "values": {"sites": {"Pd1": {"Vzz_1e21_V_per_m2": -5.31, "asymmetry": 0.04, "isotope": "105Pd", "quadrupole_coupling_size_MHz": 84.7, "highest_NQR_line_MHz": 25.4}, "Pd2": {"Vzz_1e21_V_per_m2": -5.57, "asymmetry": 0.0, "isotope": "105Pd", "quadrupole_coupling_size_MHz": 88.8, "highest_NQR_line_MHz": 26.6}, "Pd3": {"Vzz_1e21_V_per_m2": 5.65, "asymmetry": 0.23, "isotope": "105Pd", "quadrupole_coupling_size_MHz": 90.2, "highest_NQR_line_MHz": 26.8}, "In": {"Vzz_1e21_V_per_m2": -0.73, "asymmetry": 0.0, "isotope": "115In", "quadrupole_coupling_size_MHz": 13.6, "highest_NQR_line_MHz": 2.27}, "Bi": {"Vzz_1e21_V_per_m2": -26.3, "asymmetry": 0.0, "Vzz_axis": "along c", "isotope": "209Bi", "quadrupole_coupling_size_MHz": 268, "highest_NQR_line_MHz": 44.7}}}, "structure": {"cell": {"a": 4.029, "c": 11.66}, "sites": [["Pd", "2e", 0, 0.5, 0.5], ["Pd", "2g", 0, 0, 0.3301], ["Pd", "4i", 0, 0.5, 0.1614], ["In", "2h", 0.5, 0.5, 0.3312], ["Bi", "1a", 0, 0, 0]], "relaxed_in": "r²SCAN", "starting_structure": "a calculated one, made by putting other elements into a structure from the Materials Project or the Crystallography Open Database and relaxing it with the learned potential PET-OMat"}, "ground_state": {"method": "r²SCAN", "program": "our DFT code", "energy_above_hull_meV_per_atom": 13, "magnetic_order": "none"}, "notes_on_the_results": {"notes": ["By Löwdin's projections, Bi's p orbital along the axis of Vzz holds 1.14 electrons, and the two across it 1.03 each on average. These counts move charge from anions to cations, so they compare only between sites with like neighbours, and to about 0.03 electron. In our tests an imbalance of under 0.2 electron followed the gradient poorly.", "The gradient at Pd1, Pd2 and Pd3 is what is left of large parts that cancel. In our repeats of gradients over 0.3 × 10²¹ V/m² that passed our other checks, our DFT code's and VASP's sizes differed by over a quarter at 3 of 36 sites of Pd and 12 of 55 of Pt.", "At Pd1, Pd2, Pd3 and In, a coarser mesh of k-points may change the gradient by up to a quarter, or by 0.04 × 10²¹ V/m² where it is small."]}, "run_times": {"this_property": ["Our DFT code, r²SCAN single point with electric field gradients (11 atoms, 968 k-points, 800 eV cutoff): 16 s on 16 vCPUs (AMD EPYC).", "Our DFT code, r²SCAN single point with electric field gradients (11 atoms, 432 k-points, 800 eV cutoff): 46 s on 4 vCPUs (AMD EPYC).", "Our DFT code, r²SCAN single point (11 atoms, 432 k-points): 31 s on 4 vCPUs (AMD EPYC).", "Together these used 9.4 vCPU-minutes."]}}